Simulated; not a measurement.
{"formula": "Ba3CeRu2O9", "space_group": "P6_3/mmc", "property": "band gap", "method": {"name": "HSE06, without phonons or spin–orbit coupling", "program": "dft", "known_error": "In our one test on a magnet of a 4d or 5d metal HSE06's gap was about 2 eV wider than the measured one, and in 44 magnetic insulators of 3d metals it missed by 0.7 eV on average."}, "notes": ["Whether the gap is direct is judged in the zone of the magnetic cell, which is twice as large as the crystal's primitive cell and folds its bands.", "An atomic sphere holds only a third to three quarters of a 4d or 5d ion's spin.", "The remaining notes are on the crystal's structure and ground state.", "r²SCAN can choose the wrong magnetic order, or give one to a crystal that really has none."], "caution": "Some of these results are doubtful; see the notes after them.", "values": {"band_gap_eV": 1.56, "gap_type": "indirect, but nearly direct", "least_direct_gap_eV": 1.58, "sizes_of_the_largest_moments_within_atomic_spheres_μB": {"Ru": 0.97}}, "structure": {"cell": {"a": 5.907, "c": 14.654}, "sites": [["Ba", "2b", 0, 0, 0.25], ["Ba", "4f", "1/3", "2/3", 0.1002], ["Ce", "2a", 0, 0, 0], ["Ru", "4f", "1/3", "2/3", 0.6658], ["O", "6h", 0.5096, 0.0192, 0.25], ["O", "12k", 0.1756, 0.3512, 0.5886]], "relaxed_in": "r²SCAN", "starting_structure": "a measured one from the Crystallography Open Database"}, "ground_state": {"method": "r²SCAN", "program": "dft", "energy_above_hull_meV_per_atom": 0, "band_gap_eV": 0.21, "magnetic_order": "antiferromagnetic"}, "notes_on_the_results": {"notes": ["HSE06 can hold up moments and open a false gap in a compound of a 4d or 5d metal that is really a metal, as many ruthenates and molybdates are.", "The remaining notes are on the crystal's structure and ground state.", "A distortion to a lower symmetry shifts atoms by up to 0.05 Å, which is averaged out in the structure that is given.", "The ground state leaves out spin–orbit coupling, which is strong on Ru, and can change or remove the moments, and with them the order and any gap."]}, "run_times": {"this_property": ["HSE06 single point with band energies, 2 runs (60 atoms, 6 k-points, spin-polarised): 26 min (bands at 8 k-points) and 30 min (bands at 10 k-points) on 32 vCPUs (AMD EPYC)."]}}